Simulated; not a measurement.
{"reaction": "YF2 → YF + F", "what": "Loss of F from yttrium difluoride as a radical, in the gas", "about": "Each species is calculated as one uncharged molecule in vacuum, in its lowest form found, whatever its form in a real solid, liquid or vapour. Molecules are chosen to fill series, and some have never been made.", "series": ["Loss of F from MF2 as a radical, in the gas", "Loss of X from YX2 as a radical, in the gas", "Loss of F from YFₙ as a radical, in the gas"], "method": {"program": "The DFT code, in Gaussian basis sets, with all electrons and scalar relativity (X2C).", "structures": "Shapes, conformers and spins were searched with the learned potential OrbMol-v2. The lowest few of each spin were then relaxed in PBE0-D3(BJ), which also gave the harmonic vibrations. That used x2c-TZVPPall on C and H, and the energies' basis on other atoms.", "energies": "Single points on those structures, each with a search for lower electronic states, in x2c-TZVPPall (quadruple zeta from K on) with added diffuse functions, and with no counterpoise correction. Open shells are unrestricted, and so is a singlet where that lowers it. Each species has the spin that is lowest in ωB97M-V, which is the main method. ωB97M(2) is a double hybrid. Its second-order term can fail badly for a partly filled d shell, above all in the first row.", "CCSD(T)": "On restricted Hartree–Fock orbitals, in x2c-TZVPPall, plus MP2's change on going to x2c-QZVPPall with added diffuse functions. Hf to Hg instead have cc-pwCVTZ-PP and cc-pwCVQZ-PP, with core potentials. The valence is correlated, with any shells just under it, and the rest is frozen. It isn't extrapolated to a complete basis.", "thermal_terms": "An ideal gas at 1 bar, of rigid rotors with PBE0-D3(BJ)'s unscaled harmonic vibrations. The entropy of modes under about 100 cm⁻¹ is damped by Grimme's formula. Only one conformer counts, so entropies and free energies of floppy molecules are rough. All the methods share these terms, and the spin–orbit shift.", "charges_and_bond_orders": "Intrinsic charges and spin populations come from the DFT code's own form of intrinsic atomic orbitals, and bond orders are Wiberg–Mayer indices in similar orbitals.", "spin_orbit_coupling": "Its shift is that of self-consistent two-component PBE0, in a triple-zeta basis with spin–orbit core potentials on heavy atoms. A light degenerate radical has its first-order lowering instead, and a free F, Cl or Br atom has its hydride's shift plus that lowering (an atom's from the DFT code's built-in PBE atom)."}, "check_against_measurements": "This reaction counts as unchecked, as the check had too few cases like it. On 30 measured transition metals' bond enthalpies (nearly all to F, Cl or methyl, and none of them to Zr or Hf), ωB97M-V is off by a mean of 18 kJ/mol (4.8%), and passes the marks that were set beforehand.", "check_of_the_search": "Of 139 random reactions that were searched again, with 2.5 times the effort and other random starts, 0 of 263 species and 2 of 32 saddles came out over 4 kJ/mol lower. The largest fall in a barrier was 41 kJ/mol (13%). The reaction enthalpies moved by a mean of 0.1 kJ/mol (0.04%). That leaves out 1 whose repeat hadn't ended.", "products_less_reactants": {"enthalpy_at_298_K_kJ_per_mol": {"ωB97M-V": 603.8, "PBE0-D3(BJ)": 619.1, "r²SCAN-D4": 637.4, "ωB97M(2)": 607.1, "CCSD(T)": 594.7}, "agreement": "The 5 values agree on its sign. They span 43 kJ/mol, or 7% of ωB97M-V's.", "its_parts_kJ_per_mol": {"ωB97M-V electronic energy": 606.8, "spin–orbit shift": -1.8, "PBE0-D3(BJ) zero-point energy": -4.2, "heating to 298 K": 3.0}, "PBE0-D3(BJ)_entropy_at_298_K_J_per_mol_K": 103, "ωB97M-V_Gibbs_energy_at_1_bar_kJ_per_mol": {"298 K": 573, "500 K": 552, "700 K": 530}, "D3(BJ)_dispersion's_part_of_PBE0's_value_kJ_per_mol": 1.4}, "the_broken_bond_in_PBE0-D3(BJ)": {"ligand": "F", "distances_Å": {"Y–F": 1.958}, "bond_order": 0.84, "relaxed_force_constant_N_per_m": 328, "ligand's_intrinsic_charge_e": -0.54, "ligand's_Bader_charge_e": -0.78, "electronic_energy_to_part_the_unrelaxed_fragments_kJ_per_mol": 622, "their_relaxation_afterwards_kJ_per_mol": {"the rest": -1, "the ligand": 0}}, "ceilings_on_the_rate": {"method": "A rough ceiling, as no path was searched: the equilibrium constant, times the rate at which the two products would rejoin if every collision of hard spheres 5 Å across did so, and at most kT/h. A barrier to rejoining, a change of spin or the need to line up makes the real rate lower, perhaps by powers of ten. It's the forward rate alone, in the high-pressure limit, so a small molecule at a reactor's pressure can be far slower, and a surface far faster. The rates aren't checked against measurements, and an error of 10 kJ/mol changes one 8-fold at 300 °C. The methods share their entropies, whose error can be tenfold too, and isn't in the spread.", "200 °C": {"log10_of_the_rate_per_s": {"ωB97M-V": -51.2, "PBE0-D3(BJ)": -52.9, "r²SCAN-D4": -54.9, "ωB97M(2)": -51.6, "CCSD(T)": -50.2}, "spread_across_methods_in_powers_of_ten": 4.7, "in_ωB97M-V": {"set_by": "the products' parting", "ΔH_kJ_per_mol": 605, "log10_of_the_prefactor_of_exp(−ΔH/RT)_per_s": 15.5}}, "300 °C": {"log10_of_the_rate_per_s": {"ωB97M-V": -39.6, "PBE0-D3(BJ)": -41.0, "r²SCAN-D4": -42.7, "ωB97M(2)": -39.9, "CCSD(T)": -38.8}, "spread_across_methods_in_powers_of_ten": 3.9, "in_ωB97M-V": {"set_by": "the products' parting", "ΔH_kJ_per_mol": 605, "log10_of_the_prefactor_of_exp(−ΔH/RT)_per_s": 15.5}}, "400 °C": {"log10_of_the_rate_per_s": {"ωB97M-V": -31.4, "PBE0-D3(BJ)": -32.6, "r²SCAN-D4": -34.1, "ωB97M(2)": -31.7, "CCSD(T)": -30.7}, "spread_across_methods_in_powers_of_ten": 3.3, "in_ωB97M-V": {"set_by": "the products' parting", "ΔH_kJ_per_mol": 605, "log10_of_the_prefactor_of_exp(−ΔH/RT)_per_s": 15.5}}}, "species": [{"species": "YF2", "name": "yttrium difluoride", "formula": "F2Y", "spin": "doublet", "⟨S²⟩_in_ωB97M-V": 0.75, "starts_relaxed": {"by the learned potential": 8, "by DFT, until clearly higher": 3}, "in_PBE0-D3(BJ)": {"bonds_to_the_centre": [{"ligand": "F", "count": 2, "distances_Å": {"Y–F": 1.958}, "bond_order": 0.84, "relaxed_force_constant_N_per_m": 328, "ligand's_intrinsic_charge_e": -0.54}], "angles_degrees": {"F–Y–F": [116]}, "centre's_charge_e": {"intrinsic": 1.07, "Bader": 1.56}, "centre's_intrinsic_spin_population": 1.0, "dipole_moment_D": 2.72, "highest_filled_level_eV": -4.76, "orbital_gap_eV": 2.53, "zero_point_energy_kJ_per_mol": 8.0, "entropy_at_298_K_J_per_mol_K": 287, "strongest_harmonic_infrared_bands_[cm⁻¹,km/mol]": [[130, 13], [599, 144], [608, 74]], "atoms_Å": "Y 0.000 0.000 0.000; F -1.827 -0.524 0.469; F 0.956 -1.224 -1.192"}}, {"species": "YF", "name": "yttrium monofluoride", "formula": "FY", "spin": "singlet", "spins_tried": ["singlet", "triplet"], "starts_relaxed": {"by the learned potential": 18, "by DFT, until clearly higher": 2}, "in_PBE0-D3(BJ)": {"bonds_to_the_centre": [{"ligand": "F", "count": 1, "distances_Å": {"Y–F": 1.92}, "bond_order": 0.95, "relaxed_force_constant_N_per_m": 369, "ligand's_intrinsic_charge_e": -0.48}], "centre's_charge_e": {"intrinsic": 0.48, "Bader": 0.77}, "dipole_moment_D": 1.88, "highest_filled_level_eV": -4.76, "orbital_gap_eV": 2.9, "zero_point_energy_kJ_per_mol": 3.8, "entropy_at_298_K_J_per_mol_K": 232, "strongest_harmonic_infrared_bands_[cm⁻¹,km/mol]": [[633, 108]], "atoms_Å": "Y 0.000 0.000 0.000; F 0.273 0.640 1.790"}}, {"species": "F", "name": "fluorine atom", "formula": "F", "smiles": "[F]", "spin": "doublet", "⟨S²⟩_in_ωB97M-V": 0.752}], "run_times": ["search over shapes, conformers and spins, with the learned potential OrbMol-v2, 2 runs (2 to 3 atoms): 7 to 8 s each on 4 vCPUs (AMD EPYC).", "PBE0-D3(BJ) relaxations and vibrations, in the DFT code, 3 runs (1 to 3 atoms): 4 to 149 s each on 4 vCPUs (AMD EPYC).", "single points in four functionals, with PBE0's charges and bond orders, in the DFT code, 3 runs (1 to 3 atoms): 3 to 119 s each on 4 vCPUs (AMD EPYC, Intel Xeon).", "PBE0 single points without and with spin–orbit coupling, in the DFT code, 3 runs (2 to 3 atoms): 3 to 28 s each on 4 vCPUs (AMD EPYC).", "CCSD(T) in a triple-zeta basis, and MP2 in a quadruple-zeta one, in the DFT code, 3 runs (1 to 3 atoms): 4 to 27 s each on 4 vCPUs (AMD EPYC).", "PBE0-D3(BJ) single points of the two unrelaxed fragments, in the DFT code (2 atoms): 15 s on 4 vCPUs (AMD EPYC)."]}